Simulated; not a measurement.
{"formula": "Sr2GeSi2", "space_group": "C2/m", "property": "relaxed structure and formation energy", "method": {"name": "r²SCAN", "program": "dft", "known_error": "On alloys and other crystals with few anions or none in our tests, it missed measured formation enthalpies by 0.05 eV per atom and volumes by 1.5% on average. Its competing phases and elements may have used any of our builds. Put on one zero, their energies agreed within 0.13 meV per atom in nine of ten, but about one magnetic run in fifty ended in another state."}, "notes": ["A learned potential took the relaxation's first steps, and DFT finished it. No distortion of lower symmetry was looked for, except any that an order of spins or orbitals brings, so the crystal may be unstable against one.", "The hull is built from a list of measured and predicted phases of these elements, in the same method. Most of those were relaxed by a learned potential and then loosely by DFT, which in a few left the potential's cell as it was.", "The states at the Fermi level are averaged over about 0.1 eV.", "A label such as Sr1 counts that element's sites, in the structure's order.", "The formation energy is relative to fcc Sr (ferromagnetic in r²SCAN, unlike the real metal; the moments lower that metal by about 8 meV per Sr atom), diamond Ge and diamond Si.", "Our list of phases has no other structure of this formula, so none was compared."], "values": {"formation_energy_eV_per_atom": -0.453, "energy_above_hull_meV_per_atom": 90, "cohesive_energy_eV_per_atom": 3.81, "band_gap_eV": 0.0, "states_at_fermi_level_per_eV_per_atom": 0.39, "unenhanced_sommerfeld_coefficient_mJ_per_K2_per_mol_of_atoms": 0.92, "density_g_per_cm3": 3.9, "volume_Å3_per_atom": 25.91, "magnetic_order": "none", "dimensions_of_bonding": 3, "is_polar": false, "nearest_neighbours_Å": {"Si–Si": 2.32, "Ge–Si": 2.46, "Sr–Si": 3.13}, "neighbours": {"Sr1": "6 Si at 3.13 to 3.47 Å, 2 Ge at 3.26 Å and 3 Sr (1 at 3.70 and 2 at 3.86 Å)", "Sr2": "7 Si at 3.15 to 3.63 Å and 4 Ge (1 at 3.24, 1 at 3.29 and 2 at 3.50 Å)", "Ge": "3 Si (1 at 2.46 and 2 at 2.58 Å) and 6 Sr at 3.24 to 3.50 Å", "Si1": "1 Si at 2.32 Å, 2 Ge at 2.58 Å and 6 Sr at 3.13 to 3.63 Å", "Si2": "1 Ge at 2.46 Å, 1 Si at 2.55 Å (Ge–Si–Si 108°) and 7 Sr at 3.17 to 3.47 Å"}, "lowest_mixture_of_other_formulas": [{"formula": "SrSi2", "space_group": "P4_132", "share_of_atoms": 0.6, "formation_energy_eV_per_atom": -0.424, "structure_is_from": "the Materials Project"}, {"formula": "SrGe", "space_group": "Cmcm", "share_of_atoms": 0.4, "formation_energy_eV_per_atom": -0.721, "structure_is_from": "the Materials Project"}], "energy_above_that_mixture_meV_per_atom": 90}, "structure": {"cell": {"a": 11.602, "b": 4.659, "c": 10.51, "beta": 114.19}, "sites": [["Sr", "4i", 0.1072, 0, 0.4093], ["Sr", "4i", 0.2817, 0, 0.8497], ["Ge", "4i", 0.4549, 0, 0.1875], ["Si", "4i", 0.0401, 0, 0.9154], ["Si", "4i", 0.3982, 0, 0.3891]], "relaxed_in": "r²SCAN", "before_relaxation": {"source": "a calculated one from the Alexandria database", "space_group": "C2/m", "cell": {"a": 11.6, "b": 4.715, "c": 10.536, "beta": 114.4}, "sites": [["Sr", "4i", 0.1071, 0, 0.4097], ["Sr", "4i", 0.2809, 0, 0.8482], ["Ge", "4i", 0.453, 0, 0.1853], ["Si", "4i", 0.0399, 0, 0.9146], ["Si", "4i", 0.3976, 0, 0.3901]]}}, "notes_on_the_results": {"notes": ["No moments survive from a start with parallel spins."]}, "run_times": {"relaxation_and_ground_state": ["The learned potential PET-MAD, first guess at the structure, which DFT may not use (10 atoms): 17 s on 4 vCPUs (AMD EPYC).", "r²SCAN single point, 2 runs (10 atoms): 10 s (128 k-points, light settings) and 15 s (50 k-points, spin-polarised) on 4 vCPUs (AMD EPYC).", "r²SCAN single point, 2 runs (10 atoms): 6 s (128 k-points, spin-polarised, light settings) and 11 s (384 k-points) on 16 vCPUs (AMD EPYC).", "r²SCAN relaxation (10 atoms, 144 k-points, 10 steps): 16 s on 16 vCPUs (AMD EPYC).", "r²SCAN single point with band energies (10 atoms, 200 k-points, bands at 278 k-points): 17 s on 16 vCPUs (AMD EPYC).", "Together these used 16 vCPU-minutes."]}}